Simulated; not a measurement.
{"formula": "As2Te3", "space_group": "C2/m", "property": "a dopant's or impurity's charge states, levels and formation energy", "of": {"defect": "Sb on Te's site", "site": ["Te", "4i", 0.2785, 0, 0.3361]}, "series": ["Guests on Te's site in As2Te3 (C2/m)", "Sb on Te's site in different crystals"], "results": {"r²SCAN+rVV10": {"method": {"name": "r²SCAN+rVV10 supercell at one k-point, searched from several starting structures in PBEsol, corrected for its size, and set against HSE06's band edges, with the energies of the states that are stable or nearly so from a larger supercell of 100 atoms at four k-points", "program": "VASP 6.6.1 for the supercells and the alignment of the band edges, and our DFT code for the host's permittivities, gap in HSE06 and competing phases, with our own scripts for the search, the relaxations and the size correction", "known_error": "As it's run here, 23 levels of single acceptors were 0.20 eV from measured ones on average, or 48% of their mean depth, and mostly too deep. It gave no value for 1 more, which may be the harder ones. For impurities of all sorts it missed our pass mark in Ge, since it lacked over a fifth of the levels and it often mistook the change from one guest to another: 29 levels were 24% of the gap off on average, and mostly too high. The tests of the method as it's run here weren't blind: the calculation, and our rules for which values count, were refined after results on those cases had been seen, though nothing was fitted to them. With earlier builds and no larger supercell, a blind test missed our pass mark on 15 acceptors, whose depths were 0.20 eV from measured ones on average (75% of the mean depth), and mostly too large. Formation energies were checked only for 8 interstitial 3d metals in Si, and were 0.43 eV (16%) from measured ones on average, and mostly too low.", "formation_energies": "They are VASP's, all shifted by under 0.01 eV, which is our DFT code's difference from it on single points at a charge of −1, each with its own elements. That is because VASP's PAW files here are lighter."}, "values": {"host_band_gap_in_HSE06_eV": 0.76, "stable_charges": [1, -1], "further_charges_may_be_stable": true, "transition_levels": [{"charges": "+1/-1", "above_valence_band_eV": 0.07, "below_conduction_band_eV": 0.69}], "formation_energy_with_fermi_level_at_valence_band_top_eV": {"+1": 1.01, "-1": 1.15}, "formation_energy_with_fermi_level_in_mid_gap_eV": 0.77, "growth_for_these_energies": {"favours_the_defect": "most", "chemical_potentials_from_elements_at_0_K_eV": {"Sb": -0.31, "Te": -0.01}, "in_equilibrium_with": ["elemental As", "solid Sb₂Te₃ from the Materials Project"]}}, "bader_charges": {"method": "Bader's partition of r²SCAN+rVV10's density in our DFT code, on VASP's structures and spins, in units of e. They are usually much smaller than formal charges.", "by_the_cell's_charge": {"+1": {"guest": 0.35, "atom_that_it_replaces": -0.11, "nearest_neighbours": [{"element": "As", "count": 2, "mean_charge": 0.02, "in_the_perfect_crystal": 0.15}, {"element": "Te", "count": 1, "mean_charge": -0.13, "in_the_perfect_crystal": -0.11}]}, "−1": {"guest": 0.21, "atom_that_it_replaces": -0.11, "nearest_neighbours": [{"element": "As", "count": 3, "mean_charge": 0.05, "in_the_perfect_crystal": 0.18}]}}}, "second_code": {"method": "Our DFT code repeated the stable states in r²SCAN+rVV10 as single points on VASP's structures and spins, with its own PAW files and its own energies of the elements. It then searched each for a lower electronic state, with the spin free and the atoms held. The structures, the band edges, any change in a larger supercell and any hydrogen-like estimate are taken from the first calculation, so those aren't checked.", "levels_above_valence_band": {"(+1/−1)": {"VASP_eV": 0.07, "dft_eV": 0.07, "difference_as_percent_of_the_gap": 0.4}}, "formation_energy_from_the_elements_in_mid_gap": {"VASP_eV": 0.47, "dft_eV": 0.47, "difference_as_percent": 0.9}, "search_by_charge": {"+1": "It found no state more than 0.05 eV lower.", "−1": "It found no state more than 0.05 eV lower."}}}, "HSE06": {"method": {"name": "HSE06 supercell at one k-point, with the atoms relaxed from where r²SCAN+rVV10 left them after a search in PBEsol, and corrected for its size, with r²SCAN+rVV10's changes of energy in a larger supercell of 100 atoms at four k-points", "program": "Our DFT code, after the semilocal runs in VASP 6.6.1, with our own scripts for the search, the relaxations and the size correction", "known_error": "As it's run here, 22 levels of single acceptors were 0.12 eV from measured ones on average, or 29% of their mean depth. It gave no value for 2 more, which may be the harder ones. For impurities of all sorts it missed our pass mark in Ge, since it lacked over a fifth of the levels and it often mistook the change from one guest to another: 30 levels were 24% of the gap off on average, and mostly too high. The tests of the method as it's run here weren't blind: the calculation, and our rules for which values count, were refined after results on those cases had been seen, though nothing was fitted to them."}, "values": {"host_band_gap_eV": 0.73, "stable_charges": [1, -1], "further_charges_may_be_stable": true, "transition_levels": [{"charges": "+1/-1", "above_valence_band_eV": 0.09, "below_conduction_band_eV": 0.64}]}}, "DD-RSH-CAM": {"method": {"name": "DD-RSH-CAM supercell at one k-point, with the atoms relaxed from where r²SCAN+rVV10 left them after a search in PBEsol, and corrected for its size, with r²SCAN+rVV10's changes of energy in a larger supercell of 100 atoms at four k-points", "program": "Our DFT code, after the semilocal runs in VASP 6.6.1, with our own scripts for the search, the relaxations and the size correction", "known_error": "As it's run here, 20 levels of single acceptors were 0.53 eV from measured ones on average, or 122% of their mean depth, and mostly too deep. We count that as a miss. It gave no value for 4 more, which may be the harder ones. For impurities of all sorts it missed our pass mark in Ge, since it lacked over a fifth of the levels and it often mistook the change from one guest to another: 30 levels were 23% of the gap off on average, and mostly too high. The tests of the method as it's run here weren't blind: the calculation, and our rules for which values count, were refined after results on those cases had been seen, though nothing was fitted to them."}, "values": {"host_band_gap_eV": 0.6, "stable_charges": [0, -1], "transition_levels": [{"charges": "0/-1", "rests_on": "a hydrogen-like model with r²SCAN's band mass", "above_valence_band_eV": 0.0, "below_conduction_band_eV": 0.6, "kind": "shallow acceptor"}]}}}, "formation_energy_from_the_elements_in_mid_gap": {"about": "The guest comes from its element at 0 K, and any atom that it replaces returns to its own, so no compound limits their chemical potentials. The Fermi level is in the middle of HSE06's gap, and each method has its own lowest charge there. The elements have r²SCAN's structures and magnetic orders in each method, but for weak moments and moves worth under 0.05 eV, and any change that r²SCAN found in a larger supercell is added in each. Unless it's noted otherwise, the r²SCAN and rev-vdW-DF2 values are VASP's, shifted by our DFT code's difference from it on single points in r²SCAN. The HSE06 value comes from the same code and supercells as its levels, with no dispersion forces. The rev-vdW-DF2 value comes from single points in VASP on r²SCAN's structures and spins, at each charge within 0.5 eV of the lowest in r²SCAN. HSE06's and rev-vdW-DF2's formation energies haven't been checked against measurements.", "r²SCAN+rVV10": {"program": "VASP, shifted towards our DFT code", "charge": -1, "energy_eV": 0.47}, "HSE06": {"program": "our DFT code", "charge": -1, "energy_eV": 0.44, "by_charge_with_fermi_level_at_valence_band_top_eV": {"+1": 0.62, "−1": 0.81}}, "rev-vdW-DF2": {"program": "VASP, shifted towards our DFT code", "charge": -1, "energy_eV": 0.46}, "agreement": {"on_the_sign": "they agree", "spread_eV": 0.03, "spread_as_percent_of_the_mean_size": 7}}, "explaining_quantities": {"about": "These are for the first supercell, and the charges that came out stable, except those whose energy is only an estimate. Each functional relaxes from the last one's structure, and stops once it's predicted to gain under 8 meV more (16 in r²SCAN, after its first step), so distances may be a few hundredths of an Å off its own minimum, or still the last one's. One k-point can split bonds that should be equal, by as much as 6% for a soft centre in a narrow gap, and so a splitting of that size doesn't show a real distortion. A guest's move off its site may be false too. Orbitals are Kohn–Sham ones at the supercell's one k-point, which misses the band edges, and count from that functional's own valence-band top with no correction for the cell's charge, so they aren't transition levels. The nearest atoms needn't all be bonded.", "host_band_edges_on_r²SCAN+rVV10's_structure_with_the_mean_potentials_aligned": {"r²SCAN+rVV10": {"valence_band_top_eV": 0.0, "conduction_band_bottom_eV": 0.52}, "HSE06": {"valence_band_top_eV": -0.15, "conduction_band_bottom_eV": 0.61}}, "host_static_permittivity_in_r²SCAN_principal_values": [21.2, 119.8, 139.8], "r²SCAN+rVV10": {"moments_and_shares": "within VASP's atomic spheres", "nearest_atoms_of_the_replaced_atom_Å": {"As": [2.61, 2.93, 2.93]}, "by_charge": {"+1": {"nearest_atoms_Å": {"As": [2.87], "Te": [2.92]}, "guest_off_its_site_Å": 0.53, "largest_move_of_a_host_atom_Å": 0.57, "the_cell's_moment_μB": 0, "highest_filled_orbital": {"eV": 0.0, "percent_on_the_guest": 8}, "lowest_empty_orbital": {"eV": 0.54, "percent_on_the_guest": 7}}, "-1": {"nearest_atoms_Å": {"As": [2.76, 2.77]}, "guest_off_its_site_Å": 0.1, "largest_move_of_a_host_atom_Å": 0.25, "the_cell's_moment_μB": 0, "highest_filled_orbital": {"eV": -0.05, "percent_on_the_guest": 8}, "lowest_empty_orbital": {"eV": 0.61, "percent_on_the_guest": 1}}}}, "HSE06": {"moments_and_shares": "Hirshfeld's and Voronoi's, in our DFT code", "nearest_atoms_of_the_replaced_atom_Å": {"As": [2.59, 2.92, 2.92]}, "by_charge": {"+1": {"nearest_atoms_Å": {"As": [2.82], "Te": [2.89]}, "guest_off_its_site_Å": 0.51, "largest_move_of_a_host_atom_Å": 0.64, "the_cell's_moment_μB": 0, "highest_filled_orbital": {"eV": -0.04, "percent_on_the_guest": 7}, "lowest_empty_orbital": {"eV": 0.84, "percent_on_the_guest": 5}}, "-1": {"nearest_atoms_Å": {"As": [2.72, 2.72]}, "guest_off_its_site_Å": 0.08, "largest_move_of_a_host_atom_Å": 0.26, "the_cell's_moment_μB": 0, "highest_filled_orbital": {"eV": -0.09, "percent_on_the_guest": 8}, "lowest_empty_orbital": {"eV": 0.88, "percent_on_the_guest": 0}}}}, "DD-RSH-CAM": {"moments_and_shares": "Hirshfeld's and Voronoi's, in our DFT code", "nearest_atoms_of_the_replaced_atom_Å": {"As": [2.6, 2.93, 2.93]}, "by_charge": {"-1": {"nearest_atoms_Å": {"As": [2.75, 2.75]}, "guest_off_its_site_Å": 0.08, "largest_move_of_a_host_atom_Å": 0.25, "the_cell's_moment_μB": 0, "highest_filled_orbital": {"eV": -0.07, "percent_on_the_guest": 9}, "lowest_empty_orbital": {"eV": 0.76, "percent_on_the_guest": 0}}}}}, "structure": {"host": {"relaxed_in": "r²SCAN+rVV10", "relaxed_by": "our DFT code", "cell": {"a": 14.613, "b": 4.022, "c": 9.989, "beta": 94.73}, "sites": [["As", "4i", 0.1175, 0, 0.4386], ["As", "4i", 0.2951, 0, 0.8586], ["Te", "4i", 0.1283, 0, 0.9679], ["Te", "4i", 0.2785, 0, 0.3361], ["Te", "4i", 0.4653, 0, 0.7121]], "starting_structure": "a measured one from the Crystallography Open Database"}, "defect_in_r²SCAN+rVV10": {"supercell_vectors_Å": [[-0.856, 0.0, 9.952], [7.307, -10.054, 0.024], [7.307, 10.054, 0.024]], "the_16_nearest_atoms_from_the_guest_by_charge_Å": {"+1": [["As", -2.68, 0.11, 0.32], ["As", -0.48, -1.81, -2.17], ["Te", -0.32, -1.84, 2.25], ["As", -0.62, 2.12, -2.63], ["Te", -0.4, 2.04, 2.75], ["As", 2.12, 2.04, 2.02], ["As", 2.32, -1.94, 1.97], ["Te", 0.2, 3.92, -0.41], ["Te", 0.05, -4.0, -0.48], ["Te", -3.41, -1.94, -1.27], ["Te", -3.36, 2.11, -1.28], ["Te", 4.1, 0.04, -1.0], ["Te", 1.97, -1.94, -3.28], ["Te", 1.98, 2.0, -3.46], ["Te", -1.45, 0.02, -4.26], ["As", -2.46, -3.92, 0.3]], "-1": [["As", -2.54, 0.0, 0.81], ["As", -0.74, -1.88, -1.87], ["As", -0.75, 1.89, -1.88], ["As", 1.51, -2.0, 2.27], ["As", 1.52, 2.02, 2.28], ["Te", -0.96, -2.0, 3.13], ["Te", 3.77, -0.01, -0.69], ["Te", -0.95, 2.0, 3.13], ["Te", 1.69, 1.99, -3.07], ["Te", 1.69, -2.0, -3.07], ["Te", -0.06, 4.04, -0.06], ["Te", -0.06, -4.04, -0.06], ["Te", -3.53, -2.0, -0.72], ["Te", -3.53, 2.0, -0.72], ["Te", -1.8, 0.0, -3.75], ["Te", 2.55, 0.0, 3.72]]}}}, "notes": {"on all the methods": ["Charges from +1 to −1 were calculated, in a supercell of 50 atoms whose images lie 10.0 Å apart. There, at one mean-value k-point, away from Γ, VASP relaxed 72 defect structures with PBEsol, and then, with r²SCAN+rVV10, the best at each charge that the defect held. A relaxation stops, often at its first step in the second functional, once it is predicted to gain under 4 meV more in the first or 8 meV in the second (16 after its first step), and that gain is counted. One that runs out of steps may have up to 50 meV left. The size correction (after Kumagai and Oba) uses a static permittivity of 21 to 140 by axis. Of the structures in PBEsol, 24 began from random distortions on the reported site, at charges of +1 and −1, and 13 of these came to no usable end. Where PBEsol left other forms near the best there, the lowest few were relaxed in r²SCAN+rVV10 too. Last, two in PBEsol began from the best structure of a nearby charge. That stage found no clearly lower state that is counted. Since the first supercell's size can decide between close structures, one more of them, at a charge of +1, was relaxed in r²SCAN+rVV10 in a larger one too. No clearly lower state came of that. Each of three sites of Te had its own search through the charges. The numbers here are for the site Te2, on which the defect costs least in r²SCAN+rVV10, to within 0.05 eV, at a charge of +1.", "The levels on the other sites are only for information, and are from r²SCAN+rVV10's energies in the first supercell, counted from HSE06's valence-band top. On Te3 it costs 0.23 eV less in mid-gap, and has (0/−1) shallow, under 0.01 eV from the valence-band top by a hydrogen-like model. On Te1 it costs 0.04 eV less in mid-gap, and has (+1/−1) at 0.06 eV.", "Only the nearest neighbours are listed, so longer bonds may be left out.", "An element's sites are numbered in the order in which the structure lists them.", "Every value leaves out spin–orbit coupling, which in r²SCAN+rVV10 narrows the host's gap by 0.14 eV (26%).", "The host was relaxed with its symmetry kept. On a coarser k-mesh that both codes took, VASP's gap with the supercell's PAW files differs from our DFT code's in HSE06 by −0.042 eV (−5.5%), and in DD-RSH-CAM by −0.019 eV (−3.1%). The conduction-band bottom is set by our DFT code's gap, so depths below it from VASP's cells would change by as much against VASP's own.", "DD-RSH-CAM's share of exact exchange comes from the electronic permittivity in r²SCAN, and wasn't made self-consistent. Fitted to the screening in the random-phase approximation on r²SCAN's bands, its inverse range is 1.20 Å⁻¹.", "The search can still miss a lower structure. In 91 settled defects of a random sample, twelve further random starting structures at each charge that they held lowered the least energy at some Fermi level by over 0.1 eV in 11, in r²SCAN's first supercell. The median of those falls was 0.4 eV (17% of the gap), and the largest 1.9 eV. Counting unstable charges too, 27 of 424 states fell by over 0.1 eV. This record's values include no such further random structures.", "To scale any error here, 0.1 eV is 13% of this crystal's gap in HSE06. The tests and other runs of ours that the methods' notes cite mostly used earlier builds of the programs."], "on r²SCAN+rVV10": ["Aligned by the mean electrostatic potential, HSE06's valence-band top lies 0.15 eV below r²SCAN+rVV10's, and its conduction-band bottom 0.09 eV above r²SCAN+rVV10's, whose gap is 0.52 eV with the supercell's settings. Unless it is said below, a deep level stays put while those edges move, so its depth changes by that edge's shift.", "With r²SCAN+rVV10, VASP also relaxed the states that are stable or nearly so in a larger supercell, of 100 atoms whose images lie 14.6 Å apart, and corrected them likewise. That changed their energies by +0.27 eV at +1 and −0.01 eV at −1. In that cell they and the perfect crystal were last relaxed with four k-points in place of one, which by itself changed their energies by up to 0.03 eV. The results include those changes, while the structures are the first cell's. Any other charge takes the change of the nearest one that was repeated. Counting from the valence-band top, the first cell alone gave (+1/−1) at 0.21 eV. A still larger cell might move (+1/−1) by up to as much again, either way.", "The level (+1/−1) takes more than one electron at once, but there the charge 0 lies 0.07 eV higher by a hydrogen-like estimate, so near that a negative U isn't shown.", "At a charge of +1, it has 2 As at 2.70 to 2.87 Å and 1 Te at 2.92 Å, where Te had 3 As at 2.64 to 2.94 Å (of which 1 As is now 3.44 Å away), and lies 0.5 Å off the site.", "The level (+1/−1) lies so near the valence-band top that the charge +1 may not be stable.", "The chemical potentials rest on energies at 0 K in r²SCAN+rVV10, by our DFT code, of the elements, the host and any competing phases, each relaxed within its symmetry and searched for lower magnetic states in small cells. Those phases were picked from lists of known and predicted crystals by earlier calculations and learned potentials' estimates, so one may have been missed. Unmeasured cells that seem to be only the host with a little of the guest weren't counted."], "on HSE06": ["Our DFT code then relaxed the perfect cell and two of the defect's structures in HSE06, on the same lattice but without dispersion forces. The perfect cell's atoms moved by up to 0.03 Å, which gained 0.08 eV, and the defect's structures were given the same moves beforehand. The valence-band top and the gap of 0.73 eV are HSE06's by our DFT code for the crystal's own cell, whose atoms were relaxed likewise, but on a k-mesh and with its symmetry kept. That narrowed the gap by 0.03 eV.", "At each structure's end our DFT code searched for a lower electronic state, with the net spin free. The atoms were held in that search, so it can miss a state that is lower only once they have moved. For the states that count it found none more than 0.03 eV lower.", "With r²SCAN+rVV10, VASP also relaxed the states that are stable or nearly so in a larger supercell, of 100 atoms whose images lie 14.6 Å apart, and corrected them likewise. That changed their energies by +0.27 eV at +1 and −0.01 eV at −1. In that cell they and the perfect crystal were last relaxed with four k-points in place of one, which by itself changed their energies by up to 0.03 eV. HSE06 wasn't run in that cell, and its energies at those charges are given the same changes. A still larger cell might move a level by up to as much again, either way. Any other charge takes the change of the nearest one that was repeated.", "As the Fermi level rises through the gap, the defect's charge goes from +1 to −1. (+1/−1) lies 0.09 eV above the valence-band top and 0.64 eV below the conduction-band bottom. It takes more than one electron at once, but there the charge 0 lies 0.09 eV higher by a hydrogen-like estimate, so near that a negative U isn't shown.", "Counting from the valence-band top, the study from r²SCAN+rVV10's energies, in HSE06's gap of 0.76 eV on r²SCAN's structure, has (+1/−1) at 0.07 eV.", "The defect's own relaxation in HSE06 gained 0.05 eV at +1 and 0.03 eV at −1.", "The level (+1/−1) lies so near the valence-band top that the charge +1 may not be stable."], "on DD-RSH-CAM": ["Our DFT code then relaxed the perfect cell and two of the defect's structures in DD-RSH-CAM, on the same lattice but without dispersion forces. The perfect cell's atoms moved by up to 0.02 Å, which gained 0.01 eV, and the defect's structures were given the same moves beforehand. The valence-band top and the gap of 0.60 eV are DD-RSH-CAM's by our DFT code for the crystal's own cell, whose atoms were relaxed likewise, but on a k-mesh and with its symmetry kept. That hardly changed the gap. DD-RSH-CAM's share of exact exchange falls from 100% at short range to 3% at long range, which is the inverse of the crystal's electronic permittivity, and is half way between at 0.4 Å.", "At each structure's end our DFT code searched for a lower electronic state, with the net spin free. The atoms were held in that search, so it can miss a state that is lower only once they have moved. For the states that count it found none more than 0.03 eV lower.", "With r²SCAN+rVV10, VASP also relaxed the states that are stable or nearly so in a larger supercell, of 100 atoms whose images lie 14.6 Å apart, and corrected them likewise. That changed their energies by +0.27 eV at +1 and −0.01 eV at −1. In that cell they and the perfect crystal were last relaxed with four k-points in place of one, which by itself changed their energies by up to 0.03 eV. DD-RSH-CAM wasn't run in that cell, and its energies at those charges are given the same changes. A still larger cell might move a level by up to as much again, either way. Any other charge takes the change of the nearest one that was repeated.", "As the Fermi level rises through the gap, the defect's charge goes from 0 to −1. (0/−1) is shallow: no deeper state of its hole was found, and a hydrogen-like model with a calculated band mass of 0.2 free-electron masses binds it by under 0.01 eV. No positive state was found to be stable in the gap (though +1 misses by under 0.01 eV).", "Counting from the valence-band top, the study from r²SCAN+rVV10's energies, in HSE06's gap of 0.8 eV, has (+1/−1) at 0.07 eV. That puts (+1/−1) 0.69 eV below HSE06's conduction-band bottom.", "The defect's own relaxation in DD-RSH-CAM gained 0.01 eV at +1 and 0.02 eV at −1.", "A shallow level's depth isn't the hybrid's own, since the model takes the mass and permittivity that the study in r²SCAN used."]}, "run_times": ["HSE06 single point, with a search for lower states, in our DFT code (50 atoms): 183 s on 8 vCPUs (AMD EPYC).", "HSE06 relaxation, with a search for lower states, in our DFT code, 3 runs (50 atoms): 180 to 529 s each on 8 vCPUs (AMD EPYC, Intel Xeon).", "HSE06 band edges of the host in our DFT code (10 atoms): 23 s on 16 vCPUs (AMD EPYC).", "HSE06 relaxation of the host's own cell in our DFT code (10 atoms): 131 s on 8 vCPUs (Intel Xeon).", "HSE06 band edges of the host in our DFT code (10 atoms): 117 s on 8 vCPUs (Intel Xeon).", "DD-RSH-CAM single point, with a search for lower states, in our DFT code (50 atoms): 211 s on 8 vCPUs (AMD EPYC).", "DD-RSH-CAM relaxation, with a search for lower states, in our DFT code, 3 runs (50 atoms): 169 to 1,217 s each on 8 vCPUs (AMD EPYC, Intel Xeon).", "DD-RSH-CAM band edges of the host in our DFT code (10 atoms): 25 s on 16 vCPUs (AMD EPYC).", "DD-RSH-CAM relaxation of the host's own cell in our DFT code (10 atoms): 118 s on 8 vCPUs (Intel Xeon).", "DD-RSH-CAM band edges of the host in our DFT code (10 atoms): 53 s on 8 vCPUs (AMD EPYC).", "HSE06 single point of a reference in our DFT code, 2 runs (2 to 3 atoms): 18 to 22 s each on 8 vCPUs (AMD EPYC).", "r²SCAN+rVV10 single point, with a search for lower states, in our DFT code, 3 runs (50 atoms): 51 to 90 s each on 8 vCPUs (AMD EPYC, Intel Xeon).", "r²SCAN+rVV10 single point of a reference in our DFT code, 2 runs (2 to 3 atoms): 12 to 18 s each on 8 vCPUs (AMD EPYC, Intel Xeon)."]}